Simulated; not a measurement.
{"formula": "Cu3ZnCr8Se16", "space_group": "R3m", "property": "relaxed structure and formation energy", "method": {"name": "r²SCAN", "program": "dft", "known_error": "On magnetic metals in our tests, it missed measured formation enthalpies by 0.08 eV per atom and volumes by 2% on average. Its competing phases and elements may have used any of our builds. Put on one zero, their energies agreed within 0.13 meV per atom in nine of ten, but about one magnetic run in fifty ended in another state."}, "notes": ["A learned potential took the relaxation's first steps, and DFT finished it. No distortion of lower symmetry was looked for, except any that an order of spins or orbitals brings, so the crystal may be unstable against one.", "The hull is built from a list of measured and predicted phases of these elements, in the same method. Most of those were relaxed by a learned potential and then loosely by DFT, which in a few left the potential's cell as it was.", "In our tests the cohesive energies of 22 transition metals missed by 0.4 eV per atom on average, and a compound carries its elements' errors in proportion.", "The states at the Fermi level are averaged over about 0.1 eV.", "A label such as Cu1 counts that element's sites, in the structure's order.", "Our list of phases has no other structure of this formula, so none was compared.", "The relaxed crystal is itself among the listed phases, one from the Materials Project.", "Without a U, r²SCAN can turn an insulating sulfide or selenide with moments into a metal, as r²SCAN did GaV₄S₈ in our tests, though most such metals had no gap in HSE06 either.", "r²SCAN can give a metal moments that are too large, or that the real one lacks, and can choose the wrong order."], "values": {"formation_energy_eV_per_atom": -0.746, "energy_above_hull_meV_per_atom": 3, "cohesive_energy_eV_per_atom": 3.66, "band_gap_eV": 0.0, "states_at_fermi_level_per_eV_per_atom": 0.36, "unenhanced_sommerfeld_coefficient_mJ_per_K2_per_mol_of_atoms": 0.86, "density_g_per_cm3": 5.69, "volume_Å3_per_atom": 20.18, "magnetic_order": "ferromagnetic", "kind_of_order_is_decided_in_this_method": true, "net_moment_μB_per_formula_unit": 21.6, "dimensions_of_bonding": 3, "is_polar": true, "nearest_neighbours_Å": {"Cu–Se": 2.37, "Zn–Se": 2.43, "Cr–Se": 2.51}, "neighbours": {"Cu1, Cu2 and Cu3": "4 Se at 2.37 to 2.39 Å [CuSe₄ tetrahedron]", "Zn": "4 Se at 2.43 Å [ZnSe₄ tetrahedron]", "Cr1, Cr2, Cr3 and Cr4": "6 Se at 2.51 to 2.54 Å [CrSe₆ octahedron, angles 84 to 94°]", "Se1, Se2, Se4, Se6, Se7 and Se8": "1 Cu at 2.37 to 2.39 Å and 3 Cr at 2.51 to 2.53 Å", "Se3 and Se5": "1 Zn at 2.43 Å and 3 Cr at 2.53 to 2.54 Å"}, "shortest_distances_of_other_pairs_Å": {"Cr–Cr": 3.65}, "lowest_mixture_of_other_formulas": [{"formula": "CuCr2Se4", "space_group": "Fd-3m", "share_of_atoms": 0.75, "formation_energy_eV_per_atom": -0.709, "structure_is_from": "the Materials Project"}, {"formula": "ZnCr2Se4", "space_group": "Fd-3m", "share_of_atoms": 0.25, "formation_energy_eV_per_atom": -0.869, "structure_is_from": "the Materials Project"}], "energy_above_that_mixture_meV_per_atom": 3}, "structure": {"cell": {"a": 7.37, "c": 36.041}, "sites": [["Cu", "3a", 0, 0, 0], ["Cu", "3a", 0, 0, 0.1249], ["Cu", "3a", 0, 0, 0.5], ["Zn", "3a", 0, 0, 0.6249], ["Cr", "3a", 0, 0, 0.3134], ["Cr", "3a", 0, 0, 0.8121], ["Cr", "9b", 0.1654, 0.8346, 0.8949], ["Cr", "9b", 0.1657, 0.8343, 0.3964], ["Se", "3a", 0, 0, 0.1907], ["Se", "3a", 0, 0, 0.4341], ["Se", "3a", 0, 0, 0.6924], ["Se", "3a", 0, 0, 0.9336], ["Se", "9b", 0.1542, 0.8458, 0.269], ["Se", "9b", 0.1574, 0.8426, 0.7696], ["Se", "9b", 0.1762, 0.8238, 0.0223], ["Se", "9b", 0.1763, 0.8237, 0.5215]], "relaxed_in": "r²SCAN", "before_relaxation": {"source": "a calculated one from the Materials Project", "space_group": "R3m", "cell": {"a": 7.392, "c": 36.053}, "sites": [["Cu", "3a", 0, 0, 0], ["Cu", "3a", 0, 0, 0.1249], ["Cu", "3a", 0, 0, 0.4999], ["Zn", "3a", 0, 0, 0.6248], ["Cr", "3a", 0, 0, 0.3137], ["Cr", "3a", 0, 0, 0.8122], ["Cr", "9b", 0.165, 0.835, 0.8951], ["Cr", "9b", 0.1655, 0.8345, 0.3961], ["Se", "3a", 0, 0, 0.1914], ["Se", "3a", 0, 0, 0.4335], ["Se", "3a", 0, 0, 0.6927], ["Se", "3a", 0, 0, 0.9334], ["Se", "9b", 0.153, 0.847, 0.269], ["Se", "9b", 0.1563, 0.8437, 0.7694], ["Se", "9b", 0.1769, 0.8231, 0.0221], ["Se", "9b", 0.1771, 0.8229, 0.522]]}}, "notes_on_the_results": {"notes": ["Through its 4 Se, each Cu shares corners with 12 Cr. Through its 4 Se, Zn shares corners with 12 Cr. Through its 6 Se, each Cr shares edges with 6 Cr, and corners with 3 to 6 Cu and 0 to 3 Zn.", "The formation energy is relative to fcc Cu, hcp Zn, antiferromagnetic bcc Cr and trigonal Se.", "Its Fermi level lies about 0.5 eV below a gap of about 0.5 eV, with 3 holes between them for every 28 atoms."]}, "run_times": {"relaxation_and_ground_state": ["The learned potential PET-OMat, first guess at the structure, which DFT may not use (28 atoms): 9 s on 4 vCPUs (AMD EPYC).", "r²SCAN single point, 21 runs: from 20 s (28 atoms, 64 k-points, light settings) to 5.3 min (56 atoms, 49 k-points, spin-polarised, light settings) on 4 vCPUs, summing to 40 min.", "r²SCAN single point, 3 runs (56 atoms, spin-polarised): from 34 s (49 k-points, light settings) to 2.0 min (98 k-points) on 16 vCPUs, summing to 3.2 min.", "r²SCAN relaxation (28 atoms, 108 k-points, spin-polarised, 5 steps): 98 s on 16 vCPUs (AMD EPYC).", "r²SCAN relaxation (28 atoms, 64 k-points, spin-polarised, 5 steps): 5.1 min on 4 vCPUs (Intel Xeon Platinum 8488C).", "r²SCAN single point, 6 runs (spin-polarised): from 19 s (28 atoms, 64 k-points, light settings) to 96 s (56 atoms, 32 k-points, light settings) on 16 vCPUs (AMD EPYC), summing to 5.1 min.", "r²SCAN relaxation (28 atoms, 64 k-points, spin-polarised, 5 steps): 44 s on 16 vCPUs (AMD EPYC).", "r²SCAN single point with band energies (28 atoms, 196 k-points, bands at 48 k-points, spin-polarised): 2.3 min on 16 vCPUs (AMD EPYC).", "r²SCAN single point with band energies (28 atoms, 196 k-points, bands at 3 k-points, spin-polarised): 2.7 min on 4 vCPUs (Intel Xeon 6975P-C).", "Together these used 6.6 vCPU-hours."]}}